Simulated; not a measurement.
{"formula": "CrAmOS2", "space_group": "C2/m", "property": "electric field gradients and quadrupole couplings", "method": {"name": "r²SCAN", "program": "dft", "known_error": "In our tests on 74 crystals, none a known magnet or with a U, 83 quadrupole couplings lay typically 10% from the measured ones, but small ones can be far off, and in four salts with nearly degenerate d orbitals Fe's Mössbauer splittings were mostly 1.6 to 3 times too large."}, "notes": ["The gradients are for atoms at rest. Vzz is the tensor's principal value of largest size. A coupling is the size of eQVzz/h, for the isotope's tabulated quadrupole moment Q (Stone, IAEA, INDC(NDS)-0833, 2021). A site's number counts its element's sites in the structure's order.", "Spin–orbit coupling is left out, which can move the gradients at and beside Am. In our tests it moved some heavy elements' by next to nothing, and Bi's in Bi₂Se₃ by over half.", "The gradients are those of the magnetic state, whose order, uneven filling of the orbitals or slight distortion can give a site a gradient or an asymmetry that the structure's symmetry forbids. Where it makes a site's atoms differ, the largest is given. An NQR line leaves out the hyperfine field of that order, which would split it.", "The remaining notes are on the crystal's structure and ground state.", "Nearly all the compounds of Am from which the hull is built are copies of like elements' compounds, so a missing competing phase is likelier than usual.", "A partly filled 5f shell has several states in r²SCAN, and a calculation can end in one that is up to 0.1 eV per atom above the lowest, with another gap and another ranking of the magnetic orders. In our tests against measurement, r²SCAN bound trivalent americium too weakly, by about 0.8 eV for each Am atom, and tetravalent by 0.4. So it can make americium divalent where it really isn't.", "The ground state's moments on americium are the spins alone, without the orbital moments that spin–orbit coupling brings. In trivalent americium, the usual kind, the orbital moment cancels the spin, so americium may really have no moment.", "r²SCAN puts the filled 5f levels of americium too high and the empty ones too low, so the real gap may be much wider than r²SCAN's.", "The ground state's two gaps alone don't show whether spin–orbit coupling has inverted the bands.", "r²SCAN can choose the wrong magnetic order, or give one to a crystal that really has none."], "caution": "Some of these results are doubtful; see the notes after them.", "values": {"sites": {"Cr1": {"Vzz_1e21_V_per_m2": -1.85, "asymmetry": 0.95, "isotope": "53Cr", "quadrupole_coupling_size_MHz": 6.7, "highest_NQR_line_MHz": 3.82}, "Cr2": {"Vzz_1e21_V_per_m2": -7.39, "asymmetry": 0.1, "isotope": "53Cr", "quadrupole_coupling_size_MHz": 26.8, "highest_NQR_line_MHz": 13.4}, "Am": {"Vzz_1e21_V_per_m2": null}, "O": {"Vzz_1e21_V_per_m2": 3.14, "asymmetry": 0.05, "Vzz_axis": "towards a neighbouring Cr", "isotope": "17O", "quadrupole_coupling_size_MHz": 1.94, "highest_NQR_line_MHz": 0.583}, "S1": {"Vzz_1e21_V_per_m2": -4.12, "asymmetry": 0.41, "isotope": "33S", "quadrupole_coupling_size_MHz": 6.92, "highest_NQR_line_MHz": 3.56}, "S2": {"Vzz_1e21_V_per_m2": -5.67, "asymmetry": 0.28, "isotope": "33S", "quadrupole_coupling_size_MHz": 9.52, "highest_NQR_line_MHz": 4.82}}}, "structure": {"cell": {"a": 11.353, "b": 3.687, "c": 7.896, "beta": 90.63}, "sites": [["Cr", "2a", 0, 0, 0], ["Cr", "2d", 0, 0.5, 0.5], ["Am", "4i", 0.2298, 0, 0.2923], ["O", "4i", 0.333, 0, 0.5596], ["S", "4i", 0.0444, 0, 0.6986], ["S", "4i", 0.3631, 0, 0.9698]], "relaxed_in": "r²SCAN", "starting_structure": "a guess, made by putting other elements into another crystal's structure, with its cell estimated from like compounds, by learned potentials and a fit to DFT's volumes"}, "ground_state": {"method": "r²SCAN", "program": "dft", "energy_above_hull_meV_per_atom": 0, "magnetic_order": "ferromagnetic"}, "notes_on_the_results": {"notes": ["In 10²¹ V/m², Vzz comes out as +24.2 (asymmetry 0.57) at Am. That isn't given as a value, since the f shell may be partly filled, and this calculation can't be relied on for which of its orbitals are filled.", "By Löwdin's projections, O's p orbital along the axis of Vzz holds 1.60 electrons, and the two across it 1.65 each on average. These counts move charge from anions to cations, so they compare only between sites with like neighbours, and to about 0.03 electron. In our tests an imbalance of under 0.2 electron followed the gradient poorly.", "Where the asymmetry is near 1, Vzz's sign and axis say little."]}, "run_times": {"this_property": ["r²SCAN single point with electric field gradients (10 atoms, 240 k-points, spin-polarised): 27 s on 16 vCPUs (Intel Xeon).", "r²SCAN single point (10 atoms, 240 k-points, spin-polarised): 50 s on 16 vCPUs (Intel Xeon).", "Together these used 21 vCPU-minutes."]}}